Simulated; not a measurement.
{"formula": "Hf2Ni2InBi", "space_group": "I-42d", "property": "electric field gradients and quadrupole couplings", "method": {"name": "r²SCAN", "program": "our DFT code", "known_error": "In our tests on 74 crystals, 83 quadrupole couplings of various elements lay typically 10% from the measured ones, and within 25% four times in five, though small ones can be far off."}, "notes": ["The gradients are for atoms at rest. Vzz is the tensor's principal value of largest size. A coupling is the size of eQVzz/h, for the isotope's tabulated quadrupole moment Q (Stone, IAEA, INDC(NDS)-0833, 2021, and for Bi arXiv:2503.19488). The gradients are calculated with harder PAW data than usual, which can change the gradients at elements other than Bi by about a tenth.", "Spin–orbit coupling is left out, which can move the gradients at and beside Hf, In and Bi. In our tests it moved some heavy elements' by next to nothing, and Bi's in Bi₂Se₃ by over half.", "The gradient at Ni is less sure than the known error says. In our repeats of gradients over 0.3 × 10²¹ V/m² that passed our other checks, our DFT code's and VASP's sizes differed by over a quarter at 17 of 48 sites of Ni and 12 of 44 of Ir, against 4% of all others.", "The remaining notes are on the crystal's structure and ground state.", "Without spin–orbit coupling, the gap in r²SCAN of a compound of Pb, Bi or Po can be far wider than the real one, as it is in PbTe and Bi₂Te₃."], "caution": "Some of these results are doubtful; see the notes after them.", "structure": {"cell": {"a": 6.136, "c": 12.3}, "sites": [["Hf", "8c", 0, 0, 0.2438], ["Ni", "8d", 0.2511, 0.25, 0.125], ["In", "4a", 0, 0, 0], ["Bi", "4b", 0, 0, 0.5]], "relaxed_in": "r²SCAN", "starting_structure": "a calculated one from the Open Quantum Materials Database"}, "values": {"sites": {"Hf": {"Vzz_1e21_V_per_m2": 7.7, "asymmetry": 0.99, "isotope": "177Hf", "quadrupole_coupling_size_MHz": 627, "highest_NQR_line_MHz": 120}, "Ni": {"Vzz_1e21_V_per_m2": -3.49, "asymmetry": 0.93, "isotope": "61Ni", "quadrupole_coupling_size_MHz": 13.7, "highest_NQR_line_MHz": 7.77}, "In": {"Vzz_1e21_V_per_m2": -1.81, "asymmetry": 0.0, "isotope": "115In", "quadrupole_coupling_size_MHz": 33.8, "highest_NQR_line_MHz": 5.64}, "Bi": {"Vzz_1e21_V_per_m2": 7.35, "asymmetry": 0.0, "Vzz_axis": "along c", "isotope": "209Bi", "quadrupole_coupling_size_MHz": 75.0, "highest_NQR_line_MHz": 12.5}}}, "ground_state": {"method": "r²SCAN", "program": "our DFT code", "energy_above_hull_meV_per_atom": 0, "magnetic_order": "none"}, "notes_on_the_results": {"notes": ["By Löwdin's projections, Bi's p orbital along the axis of Vzz holds 1.23 electrons, and the two across it 1.24 each on average. These counts move charge from anions to cations, so they compare only between sites with like neighbours, and to about 0.03 electron. In our tests an imbalance of under 0.2 electron followed the gradient poorly.", "Where the asymmetry is near 1, Vzz's sign and axis say little."]}, "run_times": {"this_property": ["Our DFT code, r²SCAN single point with electric field gradients (12 atoms, 200 k-points, 800 eV cutoff): 81 s on 4 vCPUs (AMD EPYC).", "Our DFT code, r²SCAN single point (12 atoms, 200 k-points): 42 s on 4 vCPUs (AMD EPYC).", "Together these used 8.2 vCPU-minutes."]}}